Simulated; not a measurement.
{"formula": "AgAl3(BO3)4", "space_group": "R32", "property": "magnetic moments under pressure", "method": {"name": "r²SCAN, from cells of slightly less and more volume with the shape and atoms relaxed, at 0 K", "program": "dft", "known_error": "In our tests of r²SCAN on three strongly magnetic metals, the net moment's fall with pressure was within 12% of the measured one in two of them, but three times too small in YFe₂, and in 29 crystals whose d ln m/d ln V was 1 or more, another meta-GGA found no magnetic order in half, and typically differed by a factor of two in the rest."}, "notes": ["The remaining notes are on the crystal's structure and ground state.", "Without a U, r²SCAN can turn an insulating oxide or halide with moments into a metal.", "r²SCAN can give a metal moments that are too large, or that the real one lacks, and can choose the wrong order."], "structure": {"cell": {"a": 9.288, "c": 7.173}, "sites": [["Ag", "3a", 0, 0, 0], ["Al", "9d", 0.5588, 0, 0], ["B", "3b", 0, 0, 0.5], ["B", "9e", 0.445, 0, 0.5], ["O", "9e", 0.5918, 0, 0.5], ["O", "9e", 0.8517, 0, 0.5], ["O", "18f", 0.0352, 0.2222, 0.1865]], "relaxed_in": "r²SCAN", "starting_structure": "a calculated one from the Alexandria database"}, "values": {"log_moment_slope_with_log_volume": 0.16, "hydrostatic_bulk_modulus_GPa": 169}, "ground_state": {"method": "r²SCAN", "program": "dft", "energy_above_hull_meV_per_atom": 59, "magnetic_order": "ferromagnetic"}, "notes_on_the_results": {"notes": ["With 2% less and more volume (steps of 0.02 in ln V), and the shape and atoms relaxed, in the same magnetic order, the pressure changes by +3.54 and −3.21 GPa, which is a bulk modulus of 169 GPa. Each 1% of volume changes a by 0.21% and c by 0.58%.", "The integral of the spin density's size, which is 0.11 μB per atom, changes by −0.31% when squeezed and by +0.33% when stretched, so d ln m/d ln V is 0.16. The net moment doesn't change."]}, "run_times": {"this_property": ["r²SCAN relaxation in a fixed cell, 7 runs (20 atoms, 504 k-points, spin-polarised): from 48 s (1 step) to 2.3 min (5 steps) on 16 vCPUs (AMD EPYC), summing to 9.0 min."]}}